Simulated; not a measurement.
{"material": "amorphous Mg₀.₈Si₀.₂O₁.₂ on GaN", "family": "amorphous insulators on GaN and silicon carbide", "design": {"channel": "GaN", "host": "Mg", "guest": "Si", "share": 0.2, "nitrogen": 0}, "what": "one cell of amorphous Mg₀.₈Si₀.₂O₁.₂", "formula": "Mg48O72Si12", "method": "Quenched from the melt with the learned potential PET-MAD, which also gave the vibrations, and relaxed with its cell in r²SCAN (our DFT code). The gap with vibrations is from one snapshot, so its difference from the gap at rest is noisy. A gap is at Γ. It passes over one filled level for every 20 anions, and up to as many empty ones that are spread over fewer than ten atoms. The optical permittivity is from r²SCAN in VASP.", "check_against_measurements": {"summary": "Barriers for holes were compared with 18 photoemission values from three groups, mostly of simple oxides on GaN. A change of insulator within one group's values was 0.63 eV off, against 1.03 eV for predicting no change, but among the metal oxides alone it was hardly better than predicting no change. Barriers for electrons failed the same check (1.6 eV off, no better than no change), and oxynitrides, the interface's own dipole and the other properties are unchecked.", "properties": {"barrier for holes": {"bar": "missed, with an error in a change of 0.63 eV, where 0.5 was allowed and predicting no change gives 1.03", "least_change_taken_as_resolved": "0.65 eV"}}, "failed": {"barrier for electrons": "an error in a change of 1.63 eV, against a bar of 0.50 and 1.60 for predicting no change"}}, "known_limit": "Against 12 measured cases on GaN and SiC, ten of this method's conduction edges were within about 0.8 eV, as often high as low. MgO's was about 3 eV too low, and that of an oxide of Al and Ti 1.5 eV too high. So a change in the barrier for electrons between insulators was no better than predicting none.", "caveats": ["By our own rule, a cell is partly crystallised if its cations' strongest Bragg peak is over half a perfect crystal's. Glassy ones have 0.15 to 0.4 of it, and some lie between.", "The hybrid's gaps of these glasses can miss those of real films by about 2 eV either way. Silica's is 9.9 eV against a measured 8.9 (Afanas'ev and Stesmans, 2000), and MgO's barriers on GaN are 2.3 eV for holes and 0.1 for electrons, against a measured 1.2 and 2.8 (Supardan and colleagues, 2019)."], "quench_ps": 14.4, "partly_crystallised": false, "density_g_cm3": 2.725, "optical_permittivity_zz": 2.603, "gap_ev": {"r2scan": 3.925, "hse06": 4.973, "dielectric_dependent_pbe0": 7.003, "dielectric_dependent_pbe0_with_vibrations": 6.6}, "cations": {"Mg": {"anions_around": 4.562, "median_bond_angstrom": 2.014}, "Si": {"anions_around": 4.0, "median_bond_angstrom": 1.629}}, "largest_force_left_ev_angstrom": 0.026, "structure_from_learned_potential": {"lattice_angstrom": [[11.768, 0.0, 0.0], [0.0, 11.768, 0.0], [0.0, 0.0, 11.768]], "sites_fractional": [["O", 0.367, 0.005, 0.8198], ["Mg", 0.4118, 0.8299, 0.789], ["Mg", 0.8388, 0.9652, 0.914], ["Si", 0.7211, 0.7889, 0.2606], ["O", 0.5556, 0.4894, 0.6213], ["O", 0.3653, 0.2428, 0.9603], ["O", 0.9909, 0.5481, 0.6201], ["O", 0.3602, 0.8941, 0.0759], ["Mg", 0.961, 0.4177, 0.5228], ["O", 0.9312, 0.2337, 0.0889], ["Mg", 0.1488, 0.4047, 0.9189], ["O", 0.6586, 0.2337, 0.0386], ["O", 0.8152, 0.3687, 0.9242], ["Mg", 0.538, 0.0063, 0.8984], ["O", 0.2079, 0.9998, 0.2928], ["O", 0.8407, 0.1339, 0.8348], ["Si", 0.3192, 0.7616, 0.0972], ["Si", 0.5758, 0.3918, 0.245], ["Mg", 0.4818, 0.2506, 0.0912], ["O", 0.2454, 0.4823, 0.3314], ["O", 0.4331, 0.6344, 0.4635], ["O", 0.1146, 0.3513, 0.5776], ["Mg", 0.4591, 0.7446, 0.3504], ["O", 0.0914, 0.561, 0.1744], ["O", 0.9735, 0.1102, 0.6456], ["Mg", 0.9298, 0.2479, 0.9238], ["O", 0.5662, 0.8522, 0.8409], ["O", 0.7903, 0.8102, 0.8843], ["Mg", 0.6936, 0.2369, 0.8715], ["Mg", 0.3555, 0.5595, 0.7526], ["Mg", 0.8033, 0.3453, 0.091], ["Mg", 0.7456, 0.7098, 0.4647], ["O", 0.749, 0.1387, 0.6228], ["Si", 0.9871, 0.5631, 0.0858], ["Mg", 0.9366, 0.8081, 0.3582], ["O", 0.9931, 0.0765, 0.2522], ["Mg", 0.3909, 0.0225, 0.1846], ["Mg", 0.7098, 0.4937, 0.8727], ["O", 0.9304, 0.6889, 0.055], ["Mg", 0.5776, 0.1678, 0.6505], ["O", 0.1833, 0.763, 0.0623], ["O", 0.835, 0.1957, 0.4062], ["Mg", 0.1919, 0.6604, 0.9276], ["Mg", 0.3839, 0.4778, 0.4303], ["Mg", 0.6487, 0.443, 0.4922], ["O", 0.2977, 0.4942, 0.6022], ["O", 0.567, 0.141, 0.8115], ["Si", 0.1423, 0.7988, 0.7574], ["O", 0.8733, 0.499, 0.1352], ["Mg", 0.0368, 0.1079, 0.0902], ["O", 0.8104, 0.6779, 0.2808], ["O", 0.8349, 0.3394, 0.5881], ["O", 0.8305, 0.5755, 0.7959], ["Mg", 0.4852, 0.2184, 0.4175], ["O", 0.6525, 0.6016, 0.9881], ["Mg", 0.7059, 0.2132, 0.3022], ["Mg", 0.1434, 0.5012, 0.6721], ["Mg", 0.493, 0.545, 0.0031], ["Mg", 0.8413, 0.5028, 0.315], ["Mg", 0.9744, 0.2422, 0.3116], ["O", 0.91, 0.7662, 0.5159], ["Mg", 0.8564, 0.9966, 0.1838], ["O", 0.2516, 0.8149, 0.8428], ["O", 0.6883, 0.7166, 0.6205], ["O", 0.6429, 0.2674, 0.4867], ["O", 0.5459, 0.255, 0.261], ["O", 0.2442, 0.193, 0.7166], ["O", 0.2152, 0.5248, 0.8297], ["O", 0.4058, 0.7031, 0.6888], ["Mg", 0.2227, 0.8838, 0.4351], ["Mg", 0.7705, 0.6348, 0.1065], ["O", 0.4136, 0.0767, 0.3462], ["O", 0.718, 0.3834, 0.2434], ["Si", 0.4065, 0.0067, 0.4682], ["O", 0.4787, 0.4839, 0.8357], ["Mg", 0.9314, 0.4525, 0.8289], ["O", 0.0512, 0.7526, 0.85], ["O", 0.4556, 0.2997, 0.6899], ["O", 0.6843, 0.7834, 0.1299], ["O", 0.624, 0.7688, 0.3547], ["O", 0.7217, 0.09, 0.1959], ["O", 0.0363, 0.8592, 0.2363], ["O", 0.1824, 0.3258, 0.06], ["O", 0.5156, 0.0747, 0.0809], ["O", 0.5148, 0.4253, 0.1255], ["Mg", 0.3023, 0.3158, 0.6125], ["O", 0.8037, 0.8919, 0.2981], ["Mg", 0.267, 0.1663, 0.3251], ["O", 0.1862, 0.0991, 0.0114], ["Mg", 0.2481, 0.0303, 0.6883], ["Mg", 0.9761, 0.9321, 0.5893], ["Si", 0.652, 0.0993, 0.0787], ["O", 0.4013, 0.8732, 0.4357], ["O", 0.0374, 0.3237, 0.8229], ["O", 0.9709, 0.4068, 0.3589], ["Mg", 0.2046, 0.6361, 0.2905], ["O", 0.5394, 0.453, 0.3613], ["O", 0.696, 0.0105, 0.9847], ["O", 0.3387, 0.2933, 0.4488], ["O", 0.6535, 0.365, 0.7761], ["O", 0.1652, 0.701, 0.6627], ["Si", 0.2615, 0.2128, 0.0464], ["Mg", 0.9027, 0.6959, 0.882], ["Mg", 0.7083, 0.8308, 0.7394], ["O", 0.7777, 0.5439, 0.4736], ["Mg", 0.0507, 0.6821, 0.5415], ["O", 0.028, 0.5178, 0.962], ["Mg", 0.8274, 0.6001, 0.6326], ["Mg", 0.2678, 0.9571, 0.9478], ["Mg", 0.1768, 0.3641, 0.4253], ["O", 0.0468, 0.9412, 0.4344], ["O", 0.4997, 0.0765, 0.5406], ["O", 0.2809, 0.0174, 0.5281], ["Mg", 0.0828, 0.2335, 0.6897], ["Mg", 0.6493, 0.7771, 0.9657], ["Si", 0.7768, 0.2372, 0.5238], ["O", 0.3394, 0.725, 0.2287], ["Mg", 0.5337, 0.6551, 0.5977], ["O", 0.1763, 0.7201, 0.4347], ["Mg", 0.2996, 0.6686, 0.5551], ["Si", 0.0735, 0.976, 0.3024], ["Si", 0.5332, 0.4085, 0.7309], ["O", 0.1148, 0.9172, 0.6922], ["Mg", 0.0289, 0.8246, 0.0747], ["Mg", 0.393, 0.1819, 0.8084], ["O", 0.9496, 0.9708, 0.0394], ["O", 0.1374, 0.261, 0.3026], ["Si", 0.8525, 0.0869, 0.7043], ["Mg", 0.153, 0.4036, 0.2107], ["O", 0.3282, 0.1835, 0.1643], ["O", 0.8355, 0.9502, 0.7054], ["O", 0.3727, 0.6666, 0.009]]}, "structure_after_r2scan": {"lattice_angstrom": [[11.82, -0.093, -0.193], [-0.093, 11.767, -0.362], [-0.193, -0.362, 11.65]], "sites_fractional": [["O", 0.3667, 0.0039, 0.8204], ["Mg", 0.4073, 0.8285, 0.7985], ["Mg", 0.8431, 0.961, 0.9106], ["Si", 0.7197, 0.7964, 0.2672], ["O", 0.5527, 0.4888, 0.6216], ["O", 0.3638, 0.2405, 0.959], ["O", 0.9938, 0.5479, 0.6086], ["O", 0.3547, 0.8952, 0.0784], ["Mg", 0.9627, 0.4103, 0.5153], ["O", 0.9367, 0.2427, 0.1026], ["Mg", 0.1426, 0.4051, 0.9131], ["O", 0.6654, 0.2341, 0.0417], ["O", 0.8141, 0.3635, 0.9223], ["Mg", 0.5402, 0.0096, 0.8926], ["O", 0.196, 0.0025, 0.298], ["O", 0.8439, 0.1351, 0.8403], ["Si", 0.3183, 0.7609, 0.0968], ["Si", 0.5792, 0.3912, 0.2459], ["Mg", 0.484, 0.2476, 0.0862], ["O", 0.2446, 0.4819, 0.3306], ["O", 0.4305, 0.6363, 0.4645], ["O", 0.1135, 0.3438, 0.5725], ["Mg", 0.4577, 0.7436, 0.3536], ["O", 0.0817, 0.5679, 0.1916], ["O", 0.9718, 0.1015, 0.649], ["Mg", 0.9375, 0.2536, 0.9339], ["O", 0.5663, 0.8517, 0.8401], ["O", 0.792, 0.8021, 0.8804], ["Mg", 0.6962, 0.2367, 0.8736], ["Mg", 0.354, 0.5611, 0.7582], ["Mg", 0.8023, 0.3476, 0.0927], ["Mg", 0.7428, 0.7033, 0.4614], ["O", 0.7528, 0.1428, 0.6257], ["Si", 0.987, 0.5688, 0.0903], ["Mg", 0.9335, 0.808, 0.3624], ["O", 0.9841, 0.0767, 0.2605], ["Mg", 0.4047, 0.0278, 0.1788], ["Mg", 0.7144, 0.4923, 0.8753], ["O", 0.9288, 0.6906, 0.0559], ["Mg", 0.5823, 0.1797, 0.6532], ["O", 0.1814, 0.7535, 0.0643], ["O", 0.8429, 0.2129, 0.4162], ["Mg", 0.1673, 0.6478, 0.9272], ["Mg", 0.3829, 0.4758, 0.4315], ["Mg", 0.6468, 0.4487, 0.4924], ["O", 0.2956, 0.4924, 0.5982], ["O", 0.5661, 0.1429, 0.8104], ["Si", 0.1408, 0.7953, 0.7615], ["O", 0.8717, 0.5039, 0.1319], ["Mg", 0.0378, 0.1092, 0.1009], ["O", 0.8081, 0.6843, 0.2854], ["O", 0.8523, 0.3405, 0.6139], ["O", 0.8311, 0.5596, 0.7861], ["Mg", 0.4848, 0.2211, 0.4163], ["O", 0.656, 0.6035, 0.9888], ["Mg", 0.7103, 0.2186, 0.309], ["Mg", 0.1429, 0.5028, 0.6679], ["Mg", 0.4968, 0.5462, 0.0059], ["Mg", 0.8461, 0.504, 0.3126], ["Mg", 0.9712, 0.2463, 0.2962], ["O", 0.9118, 0.7632, 0.5201], ["Mg", 0.8539, 0.9844, 0.1853], ["O", 0.2488, 0.8148, 0.851], ["O", 0.6887, 0.7109, 0.6175], ["O", 0.6522, 0.2766, 0.4946], ["O", 0.5499, 0.2544, 0.261], ["O", 0.2429, 0.1925, 0.7151], ["O", 0.2143, 0.5186, 0.8261], ["O", 0.4055, 0.7001, 0.6946], ["Mg", 0.225, 0.8854, 0.4287], ["Mg", 0.774, 0.6419, 0.1088], ["O", 0.4088, 0.0767, 0.3433], ["O", 0.7206, 0.3857, 0.2481], ["Si", 0.4075, 0.0123, 0.4665], ["O", 0.4805, 0.4845, 0.8359], ["Mg", 0.8971, 0.4091, 0.7737], ["O", 0.046, 0.749, 0.8461], ["O", 0.4523, 0.2985, 0.6851], ["O", 0.6932, 0.7955, 0.1314], ["O", 0.6214, 0.7666, 0.3524], ["O", 0.729, 0.0927, 0.1978], ["O", 0.0209, 0.8612, 0.2369], ["O", 0.1832, 0.3292, 0.0547], ["O", 0.5228, 0.0748, 0.0739], ["O", 0.5211, 0.4227, 0.1241], ["Mg", 0.2977, 0.3116, 0.609], ["O", 0.801, 0.9004, 0.3153], ["Mg", 0.2641, 0.1667, 0.3173], ["O", 0.1793, 0.1017, 0.0061], ["Mg", 0.245, 0.0274, 0.6892], ["Mg", 0.9746, 0.9268, 0.5938], ["Si", 0.6599, 0.1009, 0.0775], ["O", 0.4052, 0.8778, 0.434], ["O", 0.0292, 0.3186, 0.8178], ["O", 0.9762, 0.41, 0.3519], ["Mg", 0.209, 0.6354, 0.2918], ["O", 0.5382, 0.4544, 0.3625], ["O", 0.7026, 0.011, 0.9799], ["O", 0.3369, 0.2926, 0.4434], ["O", 0.6519, 0.3595, 0.7691], ["O", 0.1667, 0.6946, 0.6649], ["Si", 0.26, 0.2153, 0.043], ["Mg", 0.9013, 0.6845, 0.88], ["Mg", 0.7054, 0.8296, 0.7389], ["O", 0.7808, 0.5379, 0.4704], ["Mg", 0.0536, 0.6802, 0.5362], ["O", 0.043, 0.5271, 0.971], ["Mg", 0.8359, 0.6058, 0.6279], ["Mg", 0.2679, 0.9626, 0.9486], ["Mg", 0.1767, 0.3655, 0.4205], ["O", 0.0432, 0.9413, 0.4409], ["O", 0.5054, 0.0882, 0.5348], ["O", 0.286, 0.0201, 0.5304], ["Mg", 0.0832, 0.2289, 0.6842], ["Mg", 0.6529, 0.7789, 0.9638], ["Si", 0.7832, 0.2435, 0.5363], ["O", 0.3373, 0.7279, 0.23], ["Mg", 0.5311, 0.6542, 0.6028], ["O", 0.178, 0.7237, 0.4369], ["Mg", 0.2987, 0.6674, 0.5574], ["Si", 0.0632, 0.9786, 0.3105], ["Si", 0.5317, 0.4089, 0.728], ["O", 0.1144, 0.9116, 0.6975], ["Mg", 0.0321, 0.8262, 0.0735], ["Mg", 0.3946, 0.1822, 0.8041], ["O", 0.952, 0.9697, 0.0408], ["O", 0.1352, 0.2591, 0.2886], ["Si", 0.8522, 0.0848, 0.7079], ["Mg", 0.1403, 0.4052, 0.2087], ["O", 0.3307, 0.183, 0.1596], ["O", 0.8285, 0.9489, 0.7075], ["O", 0.382, 0.6687, 0.0109]]}, "run_times": ["r²SCAN and HSE06 on the channel's crystal in our DFT code (4 atoms): 11 s on 16 vCPUs (Intel Xeon).", "melt, quench and vibrations of the glass with PET-MAD, 6 runs (132 atoms): 2,830 to 3,625 s each on 4 vCPUs (AMD EPYC).", "r²SCAN relaxation of the glass in our DFT code, 6 runs (132 atoms): 139 to 285 s each on 16 vCPUs (AMD EPYC, Intel Xeon).", "levels of the glass in our DFT code, once with HSE06 and twice with dielectric-dependent PBE0, 6 runs (132 atoms): 309 to 537 s each on 16 vCPUs (AMD EPYC, Intel Xeon).", "melt and quench of the insulator on the channel with PET-MAD, 10 runs (309 atoms): 783 to 2,295 s each on 16 vCPUs (AMD EPYC, Intel Xeon).", "r²SCAN relaxation of the stack in our DFT code, 10 runs (399 atoms): 324 to 617 s each on 16 vCPUs (AMD EPYC, Intel Xeon)."]}